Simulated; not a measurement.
{"formula": "Pd2InGa", "space_group": "P6_3/mmc", "property": "Bader charges", "method": {"name": "r²SCAN, with Bader's analysis of the density", "program": "our DFT code", "known_error": "In our tests on over 100 crystals, our DFT code's and VASP's mean charges of an element differed by 0.01 e in the median, and by about 0.3 e at most, in perchlorates, where our DFT code's match a calculation with all the electrons."}, "notes": ["A Bader charge is not an oxidation state: in a salt it's usually smaller, and in an alloy it also counts how the atoms share the space.", "Our own script averages the atoms' charges, and gives any maximum of the density on a bond between two like atoms of a non-metal or metalloid to those atoms.", "Electrons between the atoms, as in an electride, count as an atom's unless the density has a maximum there."], "values": {"mean_charges_e": {"Pd": -0.6, "In": 0.68, "Ga": 0.52}, "mean_basin_volumes_Å3": {"Pd": 18.4, "In": 18.1, "Ga": 13.7}}, "structure": {"cell": {"a": 4.174, "c": 9.096}, "sites": [["Pd", "4f", "1/3", "2/3", 0.5914], ["In", "2c", "1/3", "2/3", 0.25], ["Ga", "2a", 0, 0, 0]], "relaxed_in": "r²SCAN", "starting_structure": "a calculated one from the Alexandria database"}, "ground_state": {"method": "r²SCAN", "program": "our DFT code", "energy_above_hull_meV_per_atom": 10, "magnetic_order": "none"}, "run_times": {"this_property": ["Our DFT code, r²SCAN single point with Bader charges (8 atoms, 864 k-points): 25 s on 4 vCPUs (AMD EPYC)."]}}